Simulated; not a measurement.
{"formula": "Sr3TeO6", "space_group": "R-3", "property": "spin–orbit splittings at the band edges", "method": {"name": "r²SCAN with spin–orbit coupling", "program": "dft", "known_error": "In our tests on 11 semiconductors with no atom heavier than tellurium, r²SCAN's split-off energies were typically 5% under the measured ones (in Carrier and Wei, arXiv:cond-mat/0403409), while its gaps are usually too narrow, and its spin splittings have had only one test against measurement (Sakano et al., arXiv:1205.3005)."}, "notes": ["The bands, and so the gap, were made self-consistent with spin–orbit coupling, with no atom moved.", "The crystal has an inversion, which with time reversal keeps every level twofold, so no band's spins are split.", "Coordinates of k are in the reciprocal axes of the conventional cell.", "The remaining notes are on the crystal's structure and ground state.", "The gap in r²SCAN is typically 20 to 30% too narrow, by our tests."], "caution": "The crystal's structure or ground state is in some doubt; see the notes after the results.", "values": {"r²SCAN_gap_without_the_coupling_eV": 3.45, "r²SCAN_gap_with_the_coupling_eV": 3.46, "valence_top_at": "near k = (0.51, 0.49, 0.01)", "conduction_bottom_at": "Γ", "valence_spin_splitting_meV": 0, "valence_spin_splitting_coefficient_α_eV_Å": 0, "conduction_spin_splitting_meV": 0, "conduction_spin_splitting_coefficient_α_eV_Å": 0}, "structure": {"cell": {"a": 9.868, "c": 11.546}, "sites": [["Sr", "18f", 0.0375, 0.2689, 0.2088], ["Te", "3a", 0, 0, 0], ["Te", "3b", 0, 0, 0.5], ["O", "18f", 0.0251, 0.1705, 0.9012], ["O", "18f", 0.0264, 0.1769, 0.4072]], "relaxed_in": "r²SCAN", "starting_structure": "a calculated one from the Alexandria database"}, "ground_state": {"method": "r²SCAN", "program": "dft", "energy_above_hull_meV_per_atom": 37, "magnetic_order": "none"}, "notes_on_the_results": {"notes": ["Without the coupling, neither edge is a threefold level that lies clear of the other bands, so no split-off energy is given.", "The remaining notes are on the crystal's structure and ground state.", "The crystal lies 37 meV per atom above another structure of this formula, a measured one (COD 8104520) in space group P-1."]}, "run_times": {"this_property": ["r²SCAN+SOC single point with band energies (20 atoms, 32 k-points, with a search for the band edges over many further k-points): 11 s on 16 vCPUs (Intel Xeon)."]}}